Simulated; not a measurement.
{"material": "amorphous Nb₃₅La₃₄Zr₃₁ oxide", "family": "amorphous high-κ oxides", "design": {"base": "La", "second": "Nb", "second_percent": 35, "third": "Zr", "third_percent": 31, "fourth": null, "fourth_percent": 0, "nitrogen": 0}, "nominal_atomic_percent": {"La": 11.31, "Nb": 11.65, "O": 66.72, "Zr": 10.32}, "method": "One cell of this glass, which learned potentials quenched from the melt and DFT then relaxed. One cell's values scatter about the glass's. Springs kept the hot anions from pairing. So fast a quench leaves more disorder than a real glass has, and the composition may really crystallise or unmix. VASP then calculated the cells in r²SCAN+rVV10 at one k-point, without spin. A cell counts as relaxed if no force is over 0.15 eV/Å. A learned potential proposes how the ions follow a strain or a field, and directions in which it slides are pinned. That can leave one cell's modulus a fifth too high. The moduli are Voigt's averages, an upper bound. Neighbours are counted within 1.32 times the cation's usual distance to its three nearest anions, and their means are over the cations. The mean bond length averages each kind of bond's median. The formation energy is from the elements' crystals and molecules, whose runs had their own cutoff and k-meshes, with no correction. The electrons' responses are plain r²SCAN's. The spectrum is of independent electrons on a finer mesh, with the empty bands raised by HSE06's shift. Tauc's line is fitted where α is 30,000 to 200,000 per cm, and no gap is given where it ends well below the cells' lowest transitions. The index is at 633 nm, from ε∞ in a finite field, with that spectrum's dispersion.", "check_against_measurements": {"summary": "Against measurements on dense films and bulk glasses of oxides and oxynitrides, this method's mean error, and its root-mean-square error in a change, were: density 1% low and 5% (45 cases); Young's modulus 18% low and 21% (29 cases); index 1% high and 3% (34 cases); dielectric constant κ 3% low and 37% (76 cases); Tauc gap 13% low and 23% (31 cases, and 1 with no value). Over amorphous materials of all sorts, they were 1% high and 2% for 50 bond lengths, and 1% high and 13% for 53 coordination numbers. No formation energy or thermal conductivity was compared.", "properties": {"density": {"bar": "met", "least_change_taken_as_resolved": "12%"}, "Young's modulus": {"bar": "missed, with an error in a change of 21% (23% among films), against a bar of 11% and 64% for predicting no change", "least_change_taken_as_resolved": "26%"}, "refractive index": {"bar": "missed, with an error in a change of 4.1% among films, against a bar of 3.5% and 19% for predicting no change", "least_change_taken_as_resolved": "7%"}, "dielectric constant κ": {"bar": "missed, with an error in a change of 37% (45% among films), against a bar of 15% and 90% for predicting no change", "least_change_taken_as_resolved": "57%"}, "Tauc gap": {"bar": "missed, with an error in a change of 23%, against a bar of 9% and 39% for predicting no change", "least_change_taken_as_resolved": "26%"}, "mean bond length": {"bar": "missed, with an error in a change of 2.7% among films, against a bar of 2% and 22% for predicting no change", "least_change_taken_as_resolved": "4%"}, "mean coordination number": {"bar": "missed, with an error in a change of 13% (15% among films), against a bar of 10% and 69% for predicting no change", "least_change_taken_as_resolved": "17%"}}}, "known_limit": "In the comparison with measurements, five of nine films with much La or Zr had a calculated κ of 1.6 to 1.8 times the measured one, though two of LaLuO₃ had a third too little. So a rise in κ that comes from adding either may not be real.", "atoms_in_the_cell": {"La": 10, "Nb": 12, "O": 65, "Zr": 10}, "density_g_per_cm3": 5.454, "youngs_modulus_gpa": 90.042, "mean_coordination": 6.406, "mean_bond_length_angstrom": 2.22, "formation_energy_ev_per_atom": -3.42, "bulk_modulus_gpa": 87.043, "shear_modulus_gpa": 33.912, "failures": [], "structure_from_the_learned_potential": {"cubic_cell_side_angstrom": 11.09, "positions_angstrom": {"La": [[5.079, 6.897, 2.519], [7.52, 4.164, 9.393], [10.768, 10.226, 4.297], [3.727, 9.716, 10.215], [4.221, 2.23, 9.067], [4.66, 8.578, 6.469], [2.617, 4.912, 6.032], [6.156, 0.008, 3.114], [1.06, 7.187, 0.549], [0.971, 8.028, 7.814]], "Nb": [[6.441, 7.416, 10.179], [8.4, 3.114, 3.1], [2.003, 7.524, 3.982], [10.716, 4.734, 8.455], [3.602, 6.027, 9.217], [3.245, 4.022, 1.172], [0.111, 10.885, 11.045], [4.204, 1.977, 5.208], [8.434, 7.084, 7.224], [7.263, 0.245, 10.325], [7.517, 8.011, 4.346], [6.987, 0.951, 6.775]], "O": [[2.816, 5.435, 0.026], [9.492, 8.566, 7.886], [3.331, 6.712, 7.471], [7.69, 11.013, 8.348], [3.262, 1.559, 6.762], [0.309, 1.587, 11.067], [6.57, 6.32, 4.391], [4.254, 2.841, 0.238], [10.384, 2.66, 2.743], [7.67, 7.53, 2.324], [8.545, 3.3, 5.086], [9.991, 3.998, 10.052], [1.622, 3.236, 1.728], [3.693, 6.964, 4.713], [7.112, 8.218, 6.338], [6.736, 3.937, 3.242], [5.459, 0.175, 9.839], [2.78, 9.654, 7.524], [4.795, 3.899, 5.825], [4.388, 10.456, 1.571], [1.173, 6.89, 5.777], [2.588, 7.674, 9.834], [0.77, 3.689, 7.5], [0.512, 6.152, 9.309], [7.23, 5.892, 0.22], [7.288, 10.797, 1.074], [0.555, 1.317, 5.357], [0.145, 3.953, 5.049], [2.785, 8.044, 2.251], [7.371, 5.436, 6.805], [3.122, 4.356, 8.56], [1.724, 9.966, 0.626], [8.379, 9.619, 3.507], [10.89, 1.211, 7.924], [2.098, 9.465, 4.374], [5.35, 8.193, 8.81], [9.182, 3.586, 7.738], [8.031, 1.373, 3.005], [5.675, 10.829, 6.457], [4.2, 4.792, 2.488], [3.936, 0.584, 3.989], [9.781, 7.669, 0.678], [7.409, 2.025, 10.415], [0.06, 7.906, 3.542], [9.342, 10.818, 10.247], [2.616, 0.69, 9.234], [10.901, 5.333, 1.085], [0.456, 10.063, 9.282], [0.17, 10.036, 6.645], [5.39, 5.565, 9.473], [1.388, 5.746, 3.524], [8.011, 6.583, 8.985], [1.273, 0.569, 2.888], [8.865, 0.73, 6.229], [6.379, 2.384, 7.779], [5.804, 8.898, 4.08], [2.886, 3.059, 4.367], [8.706, 3.801, 1.222], [9.162, 7.424, 5.207], [6.162, 1.858, 5.07], [5.077, 7.733, 0.334], [7.511, 8.871, 10.613], [9.222, 5.35, 3.332], [10.111, 5.975, 7.005], [10.321, 10.284, 1.566]], "Zr": [[10.212, 2.542, 6.349], [10.638, 5.964, 4.616], [8.619, 9.196, 1.351], [10.706, 3.383, 0.817], [9.741, 10.61, 8.097], [2.714, 10.286, 2.53], [1.667, 0.283, 7.492], [6.67, 4.397, 5.262], [8.88, 5.958, 1.418], [1.052, 2.419, 3.7]]}}, "structure_relaxed_by_dft": {"cubic_cell_side_angstrom": 11.071, "positions_angstrom": {"La": [[5.04, 6.897, 2.508], [7.443, 4.21, 9.245], [10.693, 10.265, 4.285], [3.664, 9.694, 10.203], [4.228, 2.173, 9.106], [4.635, 8.592, 6.489], [2.589, 4.837, 6.123], [6.183, 11.055, 3.141], [1.094, 7.2, 0.85], [0.914, 7.969, 7.876]], "Nb": [[6.332, 7.455, 10.134], [8.408, 3.064, 3.064], [2.042, 7.622, 4.122], [10.766, 4.656, 8.466], [3.358, 5.946, 9.264], [3.304, 4.009, 1.276], [0.118, 10.875, 11.013], [4.23, 1.977, 5.226], [8.412, 7.075, 7.207], [7.24, 0.268, 10.316], [7.522, 7.931, 4.315], [6.991, 0.939, 6.743]], "O": [[2.894, 5.486, 0.215], [9.433, 8.565, 7.87], [3.219, 6.72, 7.532], [7.643, 11.009, 8.316], [3.26, 1.527, 6.756], [0.295, 1.613, 10.995], [6.55, 6.25, 4.362], [4.301, 2.879, 0.263], [10.395, 2.68, 2.719], [7.65, 7.475, 2.279], [8.589, 3.316, 5.052], [9.866, 4.176, 10.069], [1.643, 3.217, 1.729], [3.682, 6.95, 4.79], [7.116, 8.2, 6.279], [6.734, 3.842, 3.22], [5.438, 0.142, 9.828], [2.752, 9.603, 7.545], [4.781, 3.894, 5.824], [4.404, 10.522, 1.568], [1.11, 6.82, 5.71], [2.462, 7.68, 9.916], [0.751, 3.581, 7.387], [1.037, 5.751, 9.195], [7.14, 5.86, 0.156], [7.292, 10.794, 1.082], [0.549, 1.33, 5.332], [0.22, 4.033, 4.93], [2.852, 8.137, 2.351], [7.414, 5.369, 6.798], [3.133, 4.233, 8.514], [1.719, 9.986, 0.673], [8.384, 9.532, 3.519], [10.873, 1.182, 7.901], [2.168, 9.509, 4.473], [5.353, 8.33, 8.772], [9.198, 3.512, 7.732], [8.113, 1.294, 3.065], [5.65, 10.833, 6.336], [4.27, 4.741, 2.61], [3.95, 0.619, 3.962], [9.773, 7.621, 0.628], [7.311, 2.06, 10.342], [0.08, 8.026, 3.507], [9.309, 10.867, 10.204], [2.564, 0.677, 9.228], [10.882, 5.313, 1.096], [0.416, 9.999, 9.287], [0.164, 9.983, 6.627], [5.205, 5.688, 9.461], [1.42, 5.951, 3.235], [7.828, 6.652, 8.929], [1.242, 0.553, 2.891], [8.857, 0.703, 6.184], [6.345, 2.384, 7.719], [5.802, 8.821, 4.029], [2.894, 3.053, 4.381], [8.675, 3.725, 1.193], [9.152, 7.227, 5.196], [6.189, 1.906, 5.054], [5.033, 7.823, 0.356], [7.499, 8.855, 10.6], [9.161, 5.32, 3.222], [10.15, 6.057, 7.336], [10.28, 10.264, 1.521]], "Zr": [[10.202, 2.544, 6.3], [10.688, 5.95, 4.334], [8.595, 9.141, 1.316], [10.685, 3.372, 0.796], [9.703, 10.599, 8.077], [2.756, 10.312, 2.551], [1.658, 0.268, 7.458], [6.666, 4.346, 5.228], [8.808, 5.901, 1.29], [1.09, 2.414, 3.664]]}}, "run_times": ["melt and quench on the learned potential PET-MAD-S 1.6 (with VASP's single points, to correct its pressure), 6 runs (96 to 102 atoms): 7,508 to 12,985 s each on 4 vCPUs (AMD EPYC).", "r²SCAN+rVV10 relaxation in VASP, 6 runs (96 to 102 atoms): 638 to 3,351 s each on 16 vCPUs (AMD EPYC, Intel Xeon).", "r²SCAN response to a field in VASP, 4 runs (96 to 102 atoms): 2,077 to 5,948 s each on 16 vCPUs (AMD EPYC, Intel Xeon).", "r²SCAN+rVV10 force constants in VASP, 4 runs (96 to 102 atoms): 1,009 to 2,380 s each on 16 vCPUs (AMD EPYC, Intel Xeon).", "r²SCAN+rVV10 elastic constants in VASP, 6 runs (96 to 102 atoms): 1,149 to 2,209 s each on 16 vCPUs (AMD EPYC, Intel Xeon).", "HSE06 levels in VASP, 4 runs (96 to 102 atoms): 482 to 623 s each on 16 vCPUs (AMD EPYC, Intel Xeon).", "r²SCAN optical spectrum in VASP, 4 runs (96 to 102 atoms): 1,052 to 1,597 s each on 16 vCPUs (AMD EPYC, Intel Xeon)."]}